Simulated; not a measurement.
{"formula": "Ni2NbGa", "space_group": "Fm-3m", "property": "phonon-limited electrical resistivity", "method": {"name": "An attempt at harmonic phonons and their coupling to the electrons by linear response in r²SCAN, without spin–orbit coupling", "program": "dft", "known_error": "In our tests, several metals that have been made had an imaginary phonon in PBEsol, and of the 48 that didn't, three had one in r²SCAN."}, "notes": ["The remaining notes are on the crystal's structure and ground state.", "A real form can lie above another if it is made at high pressure or temperature. DFT can also misrank two forms, as r²SCAN puts rutile above anatase, and hcp Co above bcc."], "values": {"resistivity_300K_microohm_cm": null}, "structure": {"cell": {"a": 5.934}, "sites": [["Ni", "8c", 0.25, 0.25, 0.25], ["Nb", "4a", 0, 0, 0], ["Ga", "4b", 0.5, 0.5, 0.5]], "relaxed_in": "r²SCAN", "starting_structure": "a calculated one from the Materials Project"}, "ground_state": {"method": "r²SCAN", "program": "dft", "energy_above_hull_meV_per_atom": 40, "magnetic_order": "none"}, "notes_on_the_results": {"notes": ["No value is given. In r²SCAN it has an imaginary harmonic phonon, of 4.9i meV at q = (0.67, 0.67, 0) in the reciprocal axes of the cell that is given. The crystal may distort, or be held by its atoms' own motion, or the functional may be wrong. A mode this small can also come from too few k-points. In that phonon, Ni has 79% of the atoms' mean square displacement, Ga 11% and Nb 10%. Of the mean square motion between Ni and its nearest neighbours (Nb and Ga), 8% is along the bonds and the rest across them.", "The remaining notes are on the crystal's structure and ground state.", "The crystal lies 40 meV per atom above another structure of this formula, one from Alexandria in space group P6_3/mmc."]}, "run_times": {"this_property": ["r²SCAN single point (4 atoms, 6×6×6 k-mesh): 4 s on 4 vCPUs (Intel Xeon).", "r²SCAN relaxation, 2 runs (4 atoms): 12 s (9×9×9 k-mesh, 3 steps) and 19 s (16×16×16 k-mesh, 2 steps) on 4 vCPUs (Intel Xeon).", "r²SCAN DFPT electron–phonon coupling with its ground state, Boltzmann resistivity and Eliashberg equations, stopped early after an imaginary phonon (4 atoms, 9×9×9 k-mesh, 3×3×3 q-mesh): 44 s on 16 vCPUs (AMD EPYC).", "Together these used 14 vCPU-minutes."]}}